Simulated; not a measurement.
{"formula": "NiPt", "space_group": "P4/mmm", "property": "band gap", "method": {"name": "HSE06, without phonons or spin–orbit coupling", "program": "dft", "known_error": "In our tests HSE06 closed several narrow gaps, of up to 0.3 eV, and an optical one of 0.75 eV. A zero can also be false where the real crystal has a lower symmetry."}, "notes": ["The remaining notes are on the crystal's structure and ground state.", "r²SCAN can give a metal moments that are too large, or that the real one lacks, and can choose the wrong order."], "caution": "The crystal's structure or ground state is in some doubt; see the notes after the results.", "structure": {"cell": {"a": 2.71, "c": 3.572}, "sites": [["Ni", "1a", 0, 0, 0], ["Pt", "1d", 0.5, 0.5, 0.5]], "relaxed_in": "r²SCAN", "starting_structure": "a calculated one from the Materials Project"}, "values": {"band_gap_eV": 0.0}, "measured": ["Measured on Pt0.5Ni0.5 (alloy, disordered fcc, Fm-3m): band gap 0 eV (a metal, no gap)."], "ground_state": {"method": "r²SCAN", "program": "dft", "energy_above_hull_meV_per_atom": 0, "band_gap_eV": 0.0, "band_gap_with_spin_orbit_eV": 0.0, "magnetic_order": "ferromagnetic"}, "notes_on_the_results": {"notes": ["Neither spin has a gap at the Fermi level in HSE06.", "The remaining notes are on the crystal's structure and ground state.", "Learned potentials relaxed some other structures of this formula and put them higher, and DFT didn't calculate them, so one may still be lower."]}, "run_times": {"this_property": ["HSE06 single point with band energies (2 atoms, 500 k-points, bands at 6 k-points, spin-polarised): 36 s on 16 vCPUs (AMD EPYC).", "HSE06 single point (2 atoms, 500 k-points, spin-polarised): 15 s on 16 vCPUs (Intel Xeon).", "Together these used 14 vCPU-minutes."]}}